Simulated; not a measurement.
{"what": "The least recoil energy that knocks Cu off a surface, as in sputtering and in the ion step of plasma atomic layer etching", "surface": "bare Cu(110)", "kick": "It's given to the Cu atom, along the outward normal.", "series": "Other records change the material, its ending, the modifier, its coverage, the kicked atoms or the angle.", "method": "Born–Oppenheimer molecular dynamics in plane-wave PAW DFT, with r²SCAN in VASP, a cutoff of 400 eV and no dipole correction. It has a shifted 2×2 mesh, Gaussian smearing of 0.2 eV, whose free energy it follows, and the PAW file Cu.", "search": "The kicked atoms are given one common velocity, and the rest start still, at 0 K. Velocity Verlet moves them on VASP's forces, with no thermostat and a time step that keeps each move under about 0.1 Å. As bonds stretch, the electrons are solved again from spin-polarised starts, and a lower state is taken. A trial near the threshold then goes back to about where that state became the lower. The energy that it still gains is added to the outward motion of the kicked atoms and their ligands. A trial ends once the leading atom has turned back, or has come clear, with whatever it carries, by 2.5 Å more than the covalent radii's sum and at least 4 Å, or by 0.8 Å less once it's over the whole slab and pulled by under 0.2 eV/Å. One that does neither in 1.6 ps or 700 steps, or that nears the slab's next image, counts as not leaving. One that is clear counts as leaving if it has energy to spare. That is its kinetic energy along the normal, less the binding that remains and the numerical drift of the total energy, of which a hot molecule, or one with atoms that weren't kicked, is charged only its rise's share. The binding comes from the slab and the fragment calculated apart, each neutral and as it stands. Kicks are tried until one that takes it off and one that doesn't lie within 6%. That assumes that a stronger kick never does less, which can fail where the atom runs into others or can take them with it. Where that seemed likely, a weaker kick was tried too.", "limits": "This is one site and one direction, and counts only the first flight. What leaves is taken to be neutral, and the electrons stay in their lowest state that was found. Their total spin is free to change, which a real flight may be too quick for, and would then cost more. There are no vibrations, which would spread the threshold, and no spin–orbit coupling, which would lower it for a heavy open-shell atom. It isn't the ion energy at which sputtering begins, since an ion passes on only part of its energy, and that has to be turned outwards.", "check_against_measurements": "Three thresholds in r²SCAN were checked against electron-beam damage. A threshold's largest part is the energy to free an atom, which was checked by 24 elements' cohesive energies, without zero-point or spin–orbit terms. In r²SCAN those are a mean of 0.36 eV (6%) off, and the differences between elements 0.51 eV (25%), of which 94% have the right sign. The three thresholds meet the marks that were set beforehand, but those differences miss theirs, of 20%, so a comparison between elemental solids is rough. Cu's own cohesive energy is 3.86 eV, 10.7% over the measured one (Kittel, 2005).", "slab": "Cu₆₄, over 72 Å². The slab was cut from the bulk crystal, with 8 atomic layers. The lowest 3 are held at the bulk's places. Its lattice is r²SCAN+rVV10's, from our DFT code. Its free atoms were relaxed in r²SCAN in VASP, to a largest force of 0.03 eV/Å. The relaxation was local, and in this one cell, so it can miss a reconstruction of the real face.", "threshold_in_r²SCAN": {"eV": 5.77, "between_eV": [5.666, 5.978], "found": "where the spare energy vanishes, by interpolation", "the_Cu_leaves_just_above_it_as": "Cu", "ratio_to_the_frozen_removal_energy": 1.16}, "the_kicked_atoms": {"about": "In r²SCAN, before the kick. Bonds are judged by distance, up to 1.25 times the covalent radii's sum, but none is counted between a compound's cations, and only one for an H on a non-metal. Bader's charges scatter by about 0.1 e between like atoms.", "kicked_mass_Da": 63.5, "depth_of_the_Cu_under_the_highest_atom_Å": 1.14, "bonds_to_the_rest_Å": {"Cu–Cu": [2.46, 2.46, 2.46, 2.46, 2.52, 2.52, 2.56, 2.56, 2.56, 2.56, 2.6]}, "in_the_way": "Going straight, a kicked Cu would pass 2.18 Å from Cu 63. They're 2.46 Å apart at rest, and their covalent radii sum to 2.64. So it probably has to squeeze past, and the threshold may not be a measure of its bonds alone.", "Bader_charges_e": {"the_kicked_Cu": -0.01, "mean_of_the_atoms_that_hold_it": {"Cu": 0.0}}}, "frozen_removal_energy": {"about": "The energy to take the kicked atoms far away with every atom frozen, theirs and the slab's, as single points on the r²SCAN structure. The slab and the free atoms are each neutral, and each the lowest that a few starting spins led to. The other methods start from r²SCAN's electronic states, and only rVV10 has long-range dispersion. Nothing relaxes, so it's more than a desorption energy.", "eV": {"r²SCAN": 4.96, "r²SCAN+rVV10": 5.25, "PBEsol": 5.25, "RPBE": 3.67}, "the_methods": "agree that it costs energy", "spread_eV": 1.58, "spread_%_of_r²SCAN's": 31.8, "moments_in_r²SCAN_μB": {"free Cu": 1, "the slab that is left": 0.0}}, "trials_in_r²SCAN": [{"kick_eV": 5.666, "outcome": "Cu comes clear, but would fall back", "after_fs": 234, "steps_calculated": 65, "highest_rise_Å": 5.38, "binding_that_remains_eV": 0.15, "spare_eV": -0.12, "gained_by_changes_of_spin_state_eV": 0.01, "drift_of_the_total_energy_%_of_the_kick": 3.2}, {"kick_eV": 5.978, "outcome": "Cu leaves", "after_fs": 218, "steps_calculated": 64, "highest_rise_Å": 5.57, "kinetic_energy_along_the_normal_eV": 0.49, "binding_that_remains_eV": 0.11, "spare_eV": 0.24, "gained_by_changes_of_spin_state_eV": 0.01, "drift_of_the_total_energy_%_of_the_kick": 2.5}, {"kick_eV": 7.243, "outcome": "Cu leaves", "after_fs": 161, "steps_calculated": 74, "highest_rise_Å": 5.6, "kinetic_energy_along_the_normal_eV": 1.96, "binding_that_remains_eV": 0.11, "spare_eV": 1.69, "gained_by_changes_of_spin_state_eV": 0.06, "drift_of_the_total_energy_%_of_the_kick": 2.3}], "the_slowest_flight_that_left": {"about": "In r²SCAN, after the kick of 5.978 eV. The rise, the kinetic energy and the pull are along the normal, for the centre of mass of the kicked atoms with any ligands that hung on them, less any that have broken away. Their moment is that within the PAW spheres, which hold only part of it.", "columns": ["fs", "rise_Å", "kinetic_energy_eV", "the_cell's_potential_energy_eV", "pull_back_eV_per_Å", "moment_μB"], "rows": [[13.75, 0.58, 5.42, 0.57, 1.64, 0.0], [25.12, 1.02, 4.86, 1.07, 0.73, 0.0], [39.34, 1.56, 4.67, 1.12, 0.17, 0.0], [51.33, 2.01, 4.56, 1.28, 0.7, 0.0], [66.21, 2.55, 3.96, 1.96, 1.39, 0.0], [82.55, 3.08, 3.09, 2.81, 1.72, 0.0], [98.04, 3.53, 2.35, 3.48, 1.56, 0.0], [120.01, 4.06, 1.56, 4.26, 1.32, 0.0], [147.49, 4.59, 0.94, 4.91, 1.01, 0.0], [175.93, 5.03, 0.66, 5.12, 0.51, 0.24], [217.78, 5.57, 0.49, 5.21, 0.13, 0.29]], "hardest_pull_eV_per_Å": 1.75, "at_a_rise_of_Å": 2.91, "as_Cu_comes_clear": {"angle_from_the_normal_deg": 1, "kinetic_energy_of_its_sideways_motion_eV": 0.0, "kinetic_energy_of_the_slab_eV": 0.42, "largest_move_of_an_atom_of_the_slab_Å": 0.22}}, "least_energy_of_a_particle_that_could_give_the_kick": {"about": "By the kinematics of one elastic head-on collision, from the r²SCAN threshold. They hold only for one direct hit from behind the atom, as by an electron that has crossed a thin foil, and aren't thresholds for a plasma's ions.", "an_ion_eV": {"He": 25.9, "Ne": 7.89, "Ar": 6.09, "Kr": 5.88, "Xe": 6.56}, "an_electron_keV": 146.0}, "tests_of_the_method": {"The frozen removal energy in r²SCAN on a Γ-centred 3×5 mesh": {"eV": 5.07, "difference_eV": 0.11, "difference_%": 2.2}}, "structure": {"about": "In Å, with atoms counted from 0.", "cell": [[10.07, 0.0, 0.0], [0.0, 7.121, 0.0], [0.0, 0.0, 22.7]], "symbols": ["Cu", "Cu", "Cu", "Cu", "Cu", "Cu", "Cu", "Cu", "Cu", "Cu", "Cu", "Cu", "Cu", "Cu", "Cu", "Cu", "Cu", "Cu", "Cu", "Cu", "Cu", "Cu", "Cu", "Cu", "Cu", "Cu", "Cu", "Cu", "Cu", "Cu", "Cu", "Cu", "Cu", "Cu", "Cu", "Cu", "Cu", "Cu", "Cu", "Cu", "Cu", "Cu", "Cu", "Cu", "Cu", "Cu", "Cu", "Cu", "Cu", "Cu", "Cu", "Cu", "Cu", "Cu", "Cu", "Cu", "Cu", "Cu", "Cu", "Cu", "Cu", "Cu", "Cu", "Cu"], "positions": [[1.259, 1.78, 2.0], [1.259, 5.34, 2.0], [3.776, 1.78, 2.0], [3.776, 5.34, 2.0], [6.294, 1.78, 2.0], [6.294, 5.34, 2.0], [8.811, 1.78, 2.0], [8.811, 5.34, 2.0], [2.518, 3.56, 3.259], [2.518, 0.0, 3.259], [5.035, 3.56, 3.259], [5.035, 0.0, 3.259], [7.552, 3.56, 3.259], [7.552, 0.0, 3.259], [0.0, 3.56, 3.259], [0.0, 0.0, 3.259], [3.776, 5.34, 4.518], [3.776, 1.78, 4.518], [6.294, 5.34, 4.518], [6.294, 1.78, 4.518], [8.811, 5.34, 4.518], [8.811, 1.78, 4.518], [1.259, 5.34, 4.518], [1.259, 1.78, 4.518], [5.035, 0.0, 5.808], [5.035, 3.56, 5.808], [7.552, 0.001, 5.808], [7.553, 3.56, 5.808], [0.0, 0.0, 5.808], [0.0, 3.56, 5.808], [2.517, 0.0, 5.807], [2.517, 3.56, 5.808], [6.293, 1.78, 7.1], [6.293, 5.341, 7.099], [8.811, 1.78, 7.099], [8.811, 5.341, 7.099], [1.258, 1.78, 7.099], [1.258, 5.34, 7.099], [3.776, 1.78, 7.099], [3.776, 5.34, 7.099], [7.552, 3.56, 8.368], [7.552, 0.001, 8.368], [-0.001, 3.56, 8.368], [-0.001, 0.0, 8.368], [2.517, 3.56, 8.368], [2.517, 0.0, 8.368], [5.034, 3.56, 8.368], [5.035, 0.0, 8.368], [8.81, 5.34, 9.7], [8.811, 1.78, 9.701], [1.258, 5.34, 9.7], [1.258, 1.78, 9.7], [3.776, 5.34, 9.7], [3.775, 1.78, 9.701], [6.293, 5.341, 9.7], [6.293, 1.78, 9.702], [0.0, 0.0, 10.841], [-0.001, 3.561, 10.841], [2.517, 0.0, 10.841], [2.517, 3.56, 10.841], [5.034, -0.001, 10.841], [5.034, 3.561, 10.841], [7.552, 0.0, 10.841], [7.552, 3.561, 10.841]], "held_atoms": [0, 1, 2, 3, 4, 5, 6, 7, 8, 9, 10, 11, 12, 13, 14, 15, 16, 17, 18, 19, 20, 21, 22, 23], "kicked_atoms": [48], "direction_of_the_kick": [0, 0, 1], "moves_of_over_0.2_Å_by_the_end_of_the_trial_at_5.978_eV": {"Cu 48": [0.0, 0.0, 5.57], "Cu 49": [0.0, 0.0, 0.22]}}, "run_times": ["r²SCAN relaxation in VASP (64 atoms): 1,364 s on 32 vCPUs (AMD EPYC).", "single point in VASP (r²SCAN), 7 runs (63 to 64 atoms): 285 to 1,046 s each on 32 vCPUs (AMD EPYC, Intel Xeon).", "single points of a free atom or molecule in VASP, in several spin states (r²SCAN) (1 atoms): 79 s on 16 vCPUs (AMD EPYC).", "a leg of a r²SCAN trajectory in VASP, 8 runs (64 atoms): 707 to 7,257 s each on 32 vCPUs (AMD EPYC, Intel Xeon).", "single points in VASP (r²SCAN, r²SCAN+rVV10, PBEsol, RPBE), 2 runs (63 to 64 atoms): 324 to 351 s each on 32 vCPUs (Intel Xeon).", "single points of a free atom or molecule in VASP, in several spin states (r²SCAN, r²SCAN+rVV10, PBEsol, RPBE) (1 atoms): 105 s on 16 vCPUs (AMD EPYC).", "r²SCAN single point in VASP, with Bader's charges by critic2 (64 atoms): 348 s on 32 vCPUs (AMD EPYC)."]}